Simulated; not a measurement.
{"formula": "AlH3", "space_group": "Cmcm", "property": "lattice thermal conductivity", "of": {"temperature_K": 600}, "method": {"name": "the phonons' Boltzmann equation with three-phonon, four-phonon and isotope scattering, and wave-like tunnelling between branches, on forces from r²SCAN", "program": "The DFT code, phono3py 4.13 and FourPhonon 1.3, with our own scripts for the force constants", "known_error": "In our test of r²SCAN near 300 K on 44 crystals that are bonded in three dimensions, it lay typically 13% above single crystals' measured values and 50% above polycrystals', and one in ten was off by a factor of 2. None of those was a metal or a magnet, or held hydrogen."}, "notes": ["The conductivity is a mean over directions, for the perfect lattice as it is at 0 K, whether or not that survives to this temperature.", "The force constants were fitted to the forces in 58 randomly displaced supercells, with Born charges found by perturbation theory with r²SCAN.", "The strongest bonds set the cubic forces' share, which says little of a loosely held atom.", "The carriers' medians are weighted by the heat that each mode carries, and that of the free path needn't be the product of the other two. These medians follow whichever modes still carry the heat, so more scattering can raise them.", "Branches are counted from the lowest at each wavevector.", "The phonons' mesh has 294 wavevectors, and a listed mode's share of the heat is that of all its equivalent wavevectors together. The modes nearest Γ also stand for the longer waves that the mesh misses, so their shares, and those of the lowest frequencies, depend on the mesh.", "Tunnelling between branches is in the conductivity, and is left out of the shares of the heat and of the medians.", "Hydrogen's zero-point motion is large, and its effect on the force constants is left out. In our test, r²SCAN gave LiH 1.5 times its measured conductivity, and NaH 3 times a pressed pellet's.", "An element's sites are numbered in the order in which the structure lists them.", "Wavevectors q are in the reciprocal axes of the conventional cell.", "The remaining notes are on the crystal's structure and ground state.", "The gap in r²SCAN is typically 20 to 30% too narrow, by our tests."], "structure": {"cell": {"a": 6.475, "b": 11.053, "c": 6.55}, "sites": [["Al", "4a", 0, 0, 0], ["Al", "8d", 0.25, 0.25, 0], ["H", "4c", 0, 0.0436, 0.25], ["H", "8f", 0, 0.2858, 0.0554], ["H", "8g", 0.2064, 0.7143, 0.25], ["H", "16h", 0.1907, 0.1024, 0.5499]], "relaxed_in": "r²SCAN", "starting_structure": "a calculated one from the Materials Project"}, "values": {"conductivity_W_per_m_K": 15, "conductivity_by_axis_W_per_m_K": {"a": 13, "b": 11, "c": 19}, "isotopically_pure_conductivity_W_per_m_K": 15, "conductivity_in_100_nm_grains_W_per_m_K": 11, "conductivity_by_axis_within_one_100_nm_grain_W_per_m_K": {"a": 9.9, "b": 8.4, "c": 14}, "frequency_below_which_heat_is_carried_in_100_nm_grains_cm-1": {"50%": 156, "90%": 287}, "percent_of_heat_by_the_lowest_three_branches_in_100_nm_grains": 55, "lattice_thermal_diffusivity_mm2_per_s": 5.1, "isochoric_heat_capacity_MJ_per_m3_K": 2.84, "heat_carriers": {"median_free_path_nm": 22, "median_speed_km_per_s": 4.7, "median_lifetime_ps": 5.2, "percent_of_heat_capacity_that_carries_half_the_heat": 2.2}, "frequency_below_which_heat_is_carried_cm-1": {"50%": 130, "90%": 257}, "percent_of_heat_by_frequency_cm-1": {"0 to 50": 10, "50 to 100": 24, "100 to 150": 24, "150 to 200": 18, "200 to 250": 14, "250 to 300": 5, "300 to 350": 2, "over 350": 4}, "percent_of_heat_by_branch": {"1": 24, "2": 22, "3": 19, "4": 6, "5": 3, "6": 3, "7 to 72": 24}, "modes_that_carry_the_most_heat": [{"branch": 1, "at": "q = (0, 0, 1/7)", "equivalent_wavevectors": 2, "frequency_cm-1": 34, "speed_km_per_s": 4.6, "lifetime_ps": 98, "percent_of_heat": 2.8}, {"branch": 2, "at": "q = (0, 0, 1/7)", "equivalent_wavevectors": 2, "frequency_cm-1": 36, "speed_km_per_s": 4.8, "lifetime_ps": 70, "percent_of_heat": 2.2}, {"branch": 1, "at": "q = (1/7, 0, 0)", "equivalent_wavevectors": 2, "frequency_cm-1": 35, "speed_km_per_s": 4.6, "lifetime_ps": 69, "percent_of_heat": 2.0}, {"branch": 2, "at": "q = (1/7, 1/3, 1/7)", "equivalent_wavevectors": 8, "frequency_cm-1": 88, "speed_km_per_s": 6.9, "lifetime_ps": 7.7, "percent_of_heat": 1.9}, {"branch": 1, "at": "q = (0, 1/3, 0)", "equivalent_wavevectors": 2, "frequency_cm-1": 49, "speed_km_per_s": 4.7, "lifetime_ps": 42, "percent_of_heat": 1.9}, {"branch": 3, "at": "q = (1/7, 1/3, 1/7)", "equivalent_wavevectors": 8, "frequency_cm-1": 112, "speed_km_per_s": 7.0, "lifetime_ps": 7.2, "percent_of_heat": 1.8}, {"branch": 1, "at": "q = (1/7, 1/3, 0)", "equivalent_wavevectors": 4, "frequency_cm-1": 59, "speed_km_per_s": 4.4, "lifetime_ps": 28, "percent_of_heat": 1.7}, {"branch": 3, "at": "q = (1/7, 0, 1/7)", "equivalent_wavevectors": 4, "frequency_cm-1": 81, "speed_km_per_s": 7.6, "lifetime_ps": 11, "percent_of_heat": 1.6}], "heat_capacity_weighted_anharmonic_linewidth_percent_of_frequency": 3.6, "cubic_forces_at_classical_thermal_displacements_percent_of_harmonic": 27, "four_phonon_percent_of_heat_carrying_phonons_scattering": 12, "tunnelling_percent_of_conductivity": 6}, "ground_state": {"method": "r²SCAN", "program": "dft", "energy_above_hull_meV_per_atom": 0, "magnetic_order": "none"}, "notes_on_the_results": {"notes": ["The conductivity would be 13% higher without four-phonon scattering, and unchanged in the relaxation-time approximation.", "Our own correction for the longest sound waves, which phono3py's mesh samples poorly, gives 10% of the conductivity.", "The grains' walls are taken to scatter every phonon. The conductivity in grains includes 0.95 W/(m K) of tunnelling, which was calculated again with the walls' scattering added to the modes' widths. The values by axis within one grain include tunnelling.", "Tunnelling isn't calculated again for the mean values without four-phonon scattering and with one isotope of each element, but is held at 0.94 W/(m K).", "By the fitted force constants, the lowest optical mode at Γ is 149 cm⁻¹, moving the atoms mostly along a, with 95% of its kinetic energy on Al (65% on Al2 and 30% on Al1); and the lowest mode of the waves that double the cell, at q = (1/2, 1/2, 0), is 86 cm⁻¹, with 90% of its kinetic energy on Al (45% on Al1 and 45% on Al2) and 10% on H. A mode can be low because its atoms are heavy, so these shares needn't show which atom is held most loosely.", "A separate calculation of its harmonic spectrum, by frozen waves, found no imaginary mode at its own wavevectors."]}, "run_times": {"this_property": ["Drawing of randomly displaced supercells: 3 s on 4 vCPUs (Intel Xeon).", "r²SCAN single point, 62 runs: from 5 s (72 atoms, 2×2×2 k-mesh) to 11 s (72 atoms, 3×3×3 k-mesh) on 16 vCPUs, summing to 7.4 min.", "r²SCAN DFPT permittivity and Born charges with their ground state (24 atoms, 36 k-points, further k-points of its own for the field's response): 9 s on 16 vCPUs (AMD EPYC).", "phono3py and FourPhonon, phonon Boltzmann transport with three-phonon scattering and randomly sampled four-phonon processes, after a fit of force constants to given forces (24 atoms, 294 three-phonon q-points): 4.7 min on 16 vCPUs (AMD EPYC).", "Together these used 3.2 vCPU-hours."]}}